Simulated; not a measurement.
{"formula": "LaNi2Al3", "space_group": "Cmcm", "property": "dilute substitutional solute", "of": {"solute": "Zr"}, "method": {"name": "r²SCAN supercell, relaxed in a fixed cell and corrected for its strain", "program": "dft", "known_error": "In pure non-magnetic metals, plain r²SCAN missed 22 measured heats of solution by 0.13 eV on average and up to 0.5, 32 changes of volume by 0.6 Å³ and up to 3.8, with transition metals' the worst, and 18 bindings with a vacancy by 0.07 eV and up to 0.2, and all three heats at saturation were 0.3 to 0.7 eV too high; no compound was checked."}, "notes": ["One atom of Zr took the place of one of La or Al or Ni in a supercell of 48 atoms that repeats every 9.3 Å, and the atoms were relaxed in the fixed cell. Each of four unlike sites was calculated.", "An element's sites are numbered in the order in which the structure lists them."], "caution": "The crystal's structure or ground state is in some doubt; see the notes after the results.", "structure": {"cell": {"a": 10.213, "b": 7.765, "c": 5.098}, "sites": [["La", "4c", 0, 0.1499, 0.25], ["Ni", "8e", 0.3014, 0, 0], ["Al", "4c", 0, 0.5623, 0.25], ["Al", "8g", 0.1993, 0.7772, 0.25]], "relaxed_in": "r²SCAN", "starting_structure": "a measured one from the Crystallography Open Database"}, "values": {"replaces": "La", "heat_of_solution_from_its_element_eV": 0.46, "chemical_potential_of_the_replaced_atom_for_that_heat_from_its_element_eV": -0.64, "replaces_at_saturation": "Al", "site_at_saturation": ["Al", "4c", 0, 0.5623, 0.25], "heat_of_solution_at_saturation_eV": 1.23, "change_of_volume_Å3_per_solute_atom": -8.7}, "ground_state": {"method": "r²SCAN", "program": "dft", "energy_above_hull_meV_per_atom": 0, "magnetic_order": "none"}, "notes_on_the_results": {"notes": ["Its heat of solution on La is 0.46 eV, counted from ω-Zr (space group P6/mmm, lower in r²SCAN than its usual form). That is for the growth of the host that favours the solute most, with a chemical potential, counted from the element at 0 K, of −0.64 eV for La, in equilibrium with solid NiAl from the Materials Project and solid LaNi₂Al₅ from the Materials Project. The heat would be 0.57 eV on Al1, 0.74 eV on Al2 and 1.96 eV on Ni, in the growth that favours each. So those differences needn't be site preferences. The Zr prefers the site of La to that of Al1 by 0.49 eV where the host is grown poorest in La, the site of Al1 to that of La by 0.28 eV where it is poorest in Al, and the site of La to that of Al1 by 0.31 eV where it is poorest in Ni. At saturation the heat on Al1 is 1.23 eV, with chemical potentials, counted from the elements at 0 K, of −0.61 eV for Zr and −0.90 eV for Al, in equilibrium with solid ZrNiAl from the Materials Project and solid LaNiAl from OQMD. That heat depends on how stable solid LaNiAl really is, for which only a predicted structure was used. The higher the heat at saturation, the less dissolves.", "With the Zr on La, relaxing moves the nearest atoms: 11 Al by between 0.07 Å inwards and 0.03 Å outwards; 2 La by 0.06 Å inwards; 8 Ni by under 0.01 Å. The Zr ends 0.31 Å off the site, and as nearest neighbours has 11 Al at 2.92 to 3.77 Å, 8 Ni at 3.39 to 3.65 Å and 2 La at 3.61 Å. By the cell's stress and the host's bulk modulus, each atom of Zr would shrink the crystal by 8.7 Å³, or 51% of a mean atom's volume. For the fixed cell's strain, 0.02 eV has been taken off its energy there. The Zr has next to no moment.", "On Al1 the Zr would change the volume by +11.1 Å³, and has 4 Ni at 2.51 Å and 4 Al at 2.80 Å. On Al2 it would change the volume by +10.5 Å³, and has 4 Ni at 2.44 to 2.57 Å and 3 Al at 2.80 to 2.89 Å. On Ni it would change the volume by +23.4 Å³, and has 2 Ni at 2.55 Å and 6 Al at 2.58 to 2.73 Å.", "No site between the atoms was calculated. Each cell was relaxed again after the Zr had been pushed 0.3 Å off its place, so that no symmetry could hold it. That gained no more than 0.02 eV. A lower form may still have been missed. Zero-point motion and the entropy of vibrations are left out.", "The remaining notes are on the crystal's structure and ground state.", "Learned potentials relaxed some other structures of this formula and put them higher, and DFT didn't calculate them, so one may still be lower."]}, "run_times": {"this_property": ["Choice of a supercell: 2 s on 16 vCPUs (Intel Xeon).", "r²SCAN single point (12 atoms, 768 k-points): 36 s on 4 vCPUs (Intel Xeon 6975P-C).", "r²SCAN single point, 10 runs: from 12 s (12 atoms, 768 k-points) to 2.6 min (48 atoms, 192 k-points) on 16 vCPUs, summing to 12 min.", "r²SCAN relaxation in a fixed cell, 12 runs (48 atoms, 3×3×3 k-mesh): from 22 s (5 steps) to 58 s (6 steps) on 16 vCPUs (AMD EPYC), summing to 7.3 min.", "Together these used 5.1 vCPU-hours.", "Its runs, timed or not, include those on the perfect crystal, but not any shared ones behind its elements' energies and its competing phases."]}}